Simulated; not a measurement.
{"step": "CH2CCHCCH* → CHCCHCCH* + H*", "face": "Ir(100)", "about": "Part of a network of reactions for the thermal atomic layer deposition of Ir on itself. The slab was cut from the crystal at rev-vdW-DF2's lattice (a = 3.859 Å), and is 7.7 Å thick, with its lowest 60% of atoms held. In rev-vdW-DF2 its surface energy is 22% above that of the lowest face that was tried, (111). In rev-vdW-DF2's tests of this slab with Cl, CO and an adatom, a finer k-mesh than the energies' moved an energy of adsorption by up to 0.009 eV (0.5%), a wider cell (where the site was the same) by 0.02 eV (0.9%), and more held layers by 0.06 eV (3.3%), where the percentages are of those energies' mean size. This face is as it was cut. A real clean Ir(100) takes on a denser, nearly hexagonal top layer, which many adsorbates undo, and which wasn't calculated.", "method": "Plane-wave PAW DFT in our DFT code. rev-vdW-DF2 made the structures and vibrations, from starts that learned potentials proposed, and r²SCAN+rVV10, optB88-vdW and RPBE are single points on those structures. optB88-vdW is close kin to rev-vdW-DF2, so their agreement shows little, and RPBE has no dispersion, so it binds large fragments too weakly. A star marks what is adsorbed. Each fragment is alone in its cell on a clean face, where a film that grows is crowded and rough. Energies are electronic, with no zero-point energy unless they say so. The slab is Ir80, with its lowest 48 atoms held, in a cell of 1.19 nm² by 25 Å, with a dipole correction. Its k-mesh is 2×2 shifted for structures and 3×3 shifted for energies, which are extrapolated from a Gaussian smearing of 0.2 eV. Each energy had a search for lower electronic states. rev-vdW-DF2's also tested for a magnet, and the other methods have spin only where it found one. Wavenumbers are with the slab held still, so by the reduced mass the stretch of a bond to one of its atoms is too low, by up to about half where that atom is much the lighter. Reactants and products are each at their lowest found, and apart, from runs that aren't among those timed here. Free molecules and solids were relaxed in rev-vdW-DF2 too, in cells and meshes of their own, and each method has one cutoff for them and the slab. Atoms count as bonded within 1.22 times the sum of their covalent radii plus 0.1 Å, and hollows of different stacking aren't told apart.", "search": "The learned potential PET-MAD began 18 scans and 40 guesses with the bonds half made, and refined the lowest, which it also tried at 24 other places. Another learned potential climbed from 32 copies of the lowest tops. DFT tried 3 of the lowest paths, and a lower one may exist. Moves between sites and conformers are taken to be faster than the step. One calculator jumped between all these structures, which is the likely cause of any warning on its trajectory's energy.", "known_errors": ["Against 15 barriers of small molecules on Ru, Rh, Ir and NiAl, derived from measurements (three are those of functionals that match molecular beams, one of them RPBE), the mean absolute error was 0.41 eV (46% of the mean size) in rev-vdW-DF2, 0.50 (55%) in r²SCAN+rVV10, 0.35 (39%) in optB88-vdW and 0.16 (18%) in RPBE. On average rev-vdW-DF2 put the 7 from the gas 0.56 eV (77%) too low, the 5 splittings on the surface 0.29 eV (31%) too low and the 3 recombinations 0.28 eV (22%) too high. In rev-vdW-DF2, 29 differences between them of over 0.2 eV (0.87 on average) were 58% off, and 86% had the right sign. So rev-vdW-DF2 missed our pass mark (0.2 eV and 25%, with differences under 50% off and 85% right in sign). RPBE met it. Trends between faces are barely tested. No measured case had a halogen, a precursor or a large ligand, or was on Mo or a silicide.", "A random 162 steps were searched again on PET-MAD alone, about three times as hard and from another seed. In rev-vdW-DF2 its top was over 0.1 eV lower (about 14% of a typical barrier) in 24, and that much higher in 11. Only 10 of the lower ones were converged saddles that lead to the products, and those were at most 0.5 eV lower.", "As a test of the program alone, VASP made r²SCAN+rVV10 single points on the same structures for 1099 steps of smaller fragments without spin. Its barriers differed from our DFT code's by a mean 0.004 eV (0.6% of their mean size), and by at most 0.03."], "outcome": "The top is a saddle that was converged on DFT's forces, with a negative curvature along its mode. DFT relaxations from its two sides gave the structures before and after it. Those could stop at 0.05 eV/Å, so either may be a shelf and no true minimum.", "top_above_the_reactants_eV": {"rev-vdW-DF2": 0.63, "r²SCAN+rVV10": 0.54, "optB88-vdW": 0.73, "RPBE": 0.7, "range": "0.19 eV, 29% of their mean size (0.19 eV without RPBE)"}, "top_above_the_free_molecule_eV": {"rev-vdW-DF2": -5.18, "r²SCAN+rVV10": -5.88, "optB88-vdW": -4.78, "RPBE": -3.54, "range": "2.34 eV, 48% of their mean size (1.10 eV without RPBE)", "signs": "agree"}, "reaction_energy_eV": {"rev-vdW-DF2": -0.06, "r²SCAN+rVV10": -0.2, "optB88-vdW": 0.02, "RPBE": 0.02, "range": "0.22 eV, of values near zero (0.22 eV without RPBE)", "signs": "too near zero to tell"}, "rates": {"about": "By transition-state theory, at kT/h over the highest in free energy of the top and the two sides, with no tunnelling, diffusion or count of equivalent paths. Where two fragments meet, a constant is per site, and is to be multiplied by both coverages. The adsorbate's atoms vibrate harmonically on a rigid slab, with imaginary modes and those under 50 cm⁻¹ raised to that, which understates the entropy of what is loosely bound.", "°C": [200, 300, 400], "forward": {"rev-vdW-DF2_zero_point_change_to_the_top_eV": -0.16, "rev-vdW-DF2_prefactor_over_the_top_at_300_°C_per_s": "6.1e+12", "log10_rate_constant_per_s": {"rev-vdW-DF2": [7.7, 8.6, 9.3], "r²SCAN+rVV10": [8.6, 9.4, 9.9], "optB88-vdW": [6.7, 7.8, 8.6], "RPBE": [6.9, 8.0, 8.8], "range": [1.9, 1.6, 1.3], "range_without_RPBE": [1.9, 1.6, 1.3]}}, "backward": {"rev-vdW-DF2_zero_point_change_to_the_top_eV": -0.02, "rev-vdW-DF2_prefactor_over_the_top_at_300_°C_per_s": "8.8e+12", "log10_rate_constant_per_s": {"rev-vdW-DF2": [5.8, 7.1, 8.0], "r²SCAN+rVV10": [5.2, 6.6, 7.6], "optB88-vdW": [5.6, 6.9, 7.8], "RPBE": [5.8, 7.1, 8.0], "range": [0.6, 0.5, 0.4], "range_without_RPBE": [0.6, 0.5, 0.4]}}, "from_the_gas": {"about": "Of an ideal gas that is trapped at every collision, and then either leaves or takes this step, on 15 sites a nm².", "collisions_per_site_and_s_at_10_Pa": [10000.0, 9200.0, 8500.0], "log10_chance_per_collision": {"rev-vdW-DF2": [0.0, 0.0, 0.0], "r²SCAN+rVV10": [0.0, 0.0, 0.0], "optB88-vdW": [0.0, 0.0, 0.0], "RPBE": [0.0, 0.0, 0.0], "range": [0.0, 0.0, 0.0], "range_without_RPBE": [0.0, 0.0, 0.0]}}}, "in_rev-vdW-DF2": {"apart": {"CH2CCHCCH*": "C to 2 Ir (×3); C to 1 Ir (×2)", "CHCCHCCH*": "C to 2 Ir (×4); C to 1 Ir", "H*": "H to 2 Ir"}, "along_the_path": {"before": {"eV_against_the_top_on_the_structures_mesh": -0.21, "parting_C7–H8_Å": 1.14, "bonded": "C to 2 Ir (×3); C to 1 Ir (×2)"}, "top": {"eV_against_the_top_on_the_structures_mesh": 0.0, "parting_C7–H8_Å": 1.49, "bonded": "C to 2 Ir (×4); C to 1 Ir; H to 1 Ir"}, "after": {"eV_against_the_top_on_the_structures_mesh": -0.43, "parting_C7–H8_Å": 2.42, "bonded": "C to 2 Ir (×4); C to 1 Ir; H to 2 Ir"}}, "at_the_top": {"bonds_to_the_slab_Å": {"C1–Ir(s)": [2.08, 2.16], "C3–Ir(s)": [2.05, 2.14], "C4–Ir(s)": [2.18], "C6–Ir(s)": [2.03, 2.13], "C7–Ir(s)": [2.13, 2.2], "H8–Ir(s)": [1.74]}, "own_bonds_Å": {"C1–H2": 1.1, "C1–C3": 1.47, "C3–C4": 1.46, "C4–H5": 1.1, "C4–C6": 1.43, "C6–C7": 1.44, "C7–H9": 1.09}, "bader_charge_e": -0.69, "bader_charges_e": {"C1": -0.23, "H2": 0.07, "C3": -0.21, "C4": -0.03, "H5": 0.08, "C6": -0.24, "C7": -0.21, "H8": 0.01, "H9": 0.09}, "work_function_eV": {"clean": 5.81, "with_it": 5.05}, "d_band_centre_of_the_bonded_atoms_when_clean_eV": -2.02, "largest_move_of_a_slab_atom_Å": 0.22, "wavenumbers_cm-1": "882i 253 283 302 338 398 458 470 514 518 575 625 632 730 855 871 951 1008 1064 1069 1163 1258 1394 1563 2976 3011 3043", "structure_Å": "C1 0.00 0.00 1.54; H2 0.52 -0.01 2.52; C3 -1.47 -0.06 1.49; C4 -2.25 -1.09 2.18; H5 -1.76 -1.67 2.97; C6 -3.43 -1.63 1.59; C7 -4.38 -2.70 1.71; H8 -3.58 -3.92 1.43; H9 -5.00 -2.82 2.61; Ir(s) 0.74 -1.41 0.08; Ir(s) 0.73 1.28 0.07; Ir(s) -1.91 -1.61 0.09; Ir(s) -2.01 1.31 0.07; Ir(s) -4.83 -1.33 0.15; Ir(s) -4.72 -4.19 0.13"}}, "notes": ["No barrier was sought between the gas and its adsorbed state."], "run_times": ["a search for a fragment's poses with the learned potential PET-MAD (89 atoms): 662 s on 16 vCPUs (AMD EPYC).", "a search for a step's saddles with the learned potential PET-MAD (89 atoms): 721 s on 16 vCPUs (Intel Xeon).", "rev-vdW-DF2 search for a saddle and its ends in our DFT code, with the learned potential PET-MAD choosing the steps (89 atoms): 725 s on 16 vCPUs (AMD EPYC).", "rev-vdW-DF2 relaxation of a slab in our DFT code (80 atoms): 58 s on 16 vCPUs (Intel Xeon).", "rev-vdW-DF2 single point on a slab in our DFT code, with a search for lower electronic states, 3 runs (80 to 89 atoms): 29 to 641 s each on 16 vCPUs (AMD EPYC).", "r²SCAN+rVV10 single point on a slab in our DFT code, with a search for lower electronic states, 2 runs (80 to 89 atoms): 190 to 193 s each on 16 vCPUs (AMD EPYC).", "optB88-vdW single point on a slab in our DFT code, with a search for lower electronic states, 2 runs (80 to 89 atoms): 49 to 110 s each on 16 vCPUs (AMD EPYC).", "RPBE single point on a slab in our DFT code, with a search for lower electronic states, 2 runs (80 to 89 atoms): 56 to 198 s each on 16 vCPUs (AMD EPYC, Intel Xeon).", "searches for saddles and their ends with a learned potential, and not DFT (89 atoms): 6 s on one shared H100.", "rev-vdW-DF2 force constants of an adsorbate by finite differences in our DFT code, 2 runs (89 atoms): 922 to 1,534 s each on 16 vCPUs (Intel Xeon)."]}